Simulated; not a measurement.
{"material": "amorphous Si₀.₈Hf₀.₂O₂ on Ge₇Sn", "family": "amorphous insulators on silicon, germanium and other cubic channels", "design": {"channel": "Ge7Sn", "host": "Si", "guest": "Hf", "share": 0.2, "nitrogen": 0}, "what": "band alignment of amorphous Si₀.₈Hf₀.₂O₂ and Ge₇Sn(001), as the mean of 10 stacks", "method": "A stack is periodic, with two abrupt interfaces on Ge₇Sn(001), and has no native oxide, interlayer, hydrogen or fixed charge. The insulator has just enough extra anions to take the electrons of the faces' cut bonds. The channel is an unstrained, ordered cell of eight atoms, and not a random alloy. The insulator was melted and quenched between the faces by the learned potential PET-MAD, with every mass set to 25 u, under restraints that keep the channel whole, its back bonds free of anions, the anions apart and the film unpolarised. Then r²SCAN relaxed it for up to about eight steps at one k-point, with the channel's inner planes held, and lined up the two sides by the potentials at their atoms. The insulator's edges are medians over 6 cells of the glass alone, which PET-MAD quenched and r²SCAN relaxed. They are from PBE0 with 1/ε∞ of exact exchange, in one snapshot of PET-MAD's zero-point and 300 K vibrations. The channel's edges are HSE06's at r²SCAN's lattice, with the valence edge raised as spin–orbit coupling raises r²SCAN's. The code is our DFT code, but for the channel's lattice and spin–orbit shift and the glass's ε∞, which are VASP's. The optical permittivity is from r²SCAN in VASP.", "check_against_measurements": {"summary": "This method failed its check, against internal photoemission from one group on 12 channels and photoemission from seven groups on silicon. Between channels, a change in the insulator's conduction edge over the channel's valence edge was 0.68 eV off (root mean square), where 0.5 was allowed and predicting no change gives 0.70. A change of insulator was 0.69 eV off for electrons, against 0.64, and 0.87 for holes, against 0.92. Without silica, both were about twice as far off as predicting no change. Against internal photoemission, the conduction edges of insulators other than silica lay 0.5 eV too low on silicon, on average, and 0.5 eV too high on germanium. Barriers for holes were 0.7 eV too high on average, and Al₂O₃'s and HfO₂'s on silicon 0.9 to 2.3 eV too high. Nine of the alloy channels weren't compared, SiGe among them. The channel's gap, which the barrier for electrons subtracts, is unchecked, as are the density, the permittivity and the bonds.", "properties": {}}, "caveats": ["The potential feels no long-range field, and it sets where the ions near the interface end up, and so the interface's dipole. Melting eight pairs again in r²SCAN moved their mean barriers by up to 0.7 eV, and the standard errors leave that out.", "A stack has a gap if r²SCAN gives it over 0.3 eV at its one k-point. The others are averaged in, and the mean is unsound if they are the majority.", "By our own rule, a cell is partly crystallised if its cations' strongest Bragg peak is over half a perfect crystal's. Glassy ones have 0.15 to 0.4 of it, and some lie between.", "The hybrid's gaps of these glasses can miss those of real films by about 2 eV either way. Silica's is 9.9 eV against a measured 8.9 (Afanas'ev and Stesmans, 2000)."], "caution": "Some of these results are doubtful; see the notes after them.", "percent_of_stacks_with_a_gap": 90.0, "channel_gap_ev": 0.019, "values": {"electron_barrier_ev": 4.623, "hole_barrier_ev": 4.314, "insulator_gap_ev": 8.956, "density_g_cm3": 3.265, "optical_permittivity": 2.344}, "standard_errors_of_sampling": {"electron_barrier_ev": 0.302, "hole_barrier_ev": 0.224, "insulator_gap_ev": 0.178, "density_g_cm3": 0.031, "optical_permittivity": 0.02}, "standard_deviation_between_stacks_ev": 0.694, "with_the_glass_edges_from": {"r2scan": {"electron_barrier_ev": 3.647, "hole_barrier_ev": 2.097}, "hse06": {"electron_barrier_ev": 3.91, "hole_barrier_ev": 2.92}, "dielectric_dependent_pbe0_at_rest": {"electron_barrier_ev": 4.721, "hole_barrier_ev": 4.504}}, "partly_crystallised_but_counted_with_the_rest": {"stacks": "0 of 10", "cells_of_the_glass": "0 of 6"}, "definitions": "The barrier for holes is the channel's valence edge less the insulator's, and that for electrons is the insulator's conduction edge less the channel's. By our own rule, the glass's valence edge passes over one filled level for every 20 anions, which in oxides usually puts it 0.2 to 0.7 eV under the highest, and with nitrogen can put it further. Its conduction edge passes over up to as many empty levels that are spread over fewer than ten atoms.", "notes_on_the_results": {"caveats": ["The channel has next to no gap in this calculation, and any that the real one has would lower the barrier for electrons."]}, "run_times": ["r²SCAN and HSE06 on the channel's crystal in our DFT code (8 atoms): 55 s on 16 vCPUs (Intel Xeon).", "melt, quench and vibrations of the glass with PET-MAD, 6 runs (105 atoms): 878 to 936 s each on 4 vCPUs (Intel Xeon).", "r²SCAN relaxation of the glass in our DFT code, 6 runs (105 atoms): 92 to 231 s each on 16 vCPUs (AMD EPYC, Intel Xeon).", "levels of the glass in our DFT code, once with HSE06 and twice with dielectric-dependent PBE0, 6 runs (105 atoms): 227 to 608 s each on 16 vCPUs (AMD EPYC, Intel Xeon).", "melt and quench of the insulator on the channel with PET-MAD, 10 runs (254 atoms): 871 to 1,329 s each on 16 vCPUs (AMD EPYC, Intel Xeon).", "r²SCAN relaxation of the stack in our DFT code, 10 runs (254 atoms): 253 to 1,025 s each on 16 vCPUs (AMD EPYC, Intel Xeon)."]}